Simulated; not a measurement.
{"formula": "PdCu6Ag", "space_group": "P4/mmm", "property": "relaxed structure and formation energy", "method": {"name": "r²SCAN", "program": "dft", "known_error": "On alloys and other crystals with few anions or none in our tests, it missed measured formation enthalpies by 0.05 eV per atom and volumes by 1.5% on average. Its competing phases and elements may have used any of our builds. Put on one zero, their energies agreed within 0.13 meV per atom in nine of ten, but about one magnetic run in fifty ended in another state."}, "notes": ["A learned potential took the relaxation's first steps, and DFT finished it. No distortion of lower symmetry was looked for, except any that an order of spins or orbitals brings, so the crystal may be unstable against one.", "The hull is built from a list of measured and predicted phases of these elements, in the same method. Most of those were relaxed by a learned potential and then loosely by DFT, which in a few left the potential's cell as it was.", "In our tests the cohesive energies of 22 transition metals missed by 0.4 eV per atom on average, and a compound carries its elements' errors in proportion.", "The states at the Fermi level are averaged over about 0.1 eV.", "A label such as Cu1 counts that element's sites, in the structure's order.", "The formation energy is relative to fcc Pd (ferromagnetic in r²SCAN, unlike the real metal; the moments lower that metal by about 10 meV per Pd atom), fcc Cu and fcc Ag.", "Our list of phases has no other structure of this formula, so none was compared."], "values": {"formation_energy_eV_per_atom": -0.008, "energy_above_hull_meV_per_atom": 42, "cohesive_energy_eV_per_atom": 3.8, "band_gap_eV": 0.0, "states_at_fermi_level_per_eV_per_atom": 0.24, "unenhanced_sommerfeld_coefficient_mJ_per_K2_per_mol_of_atoms": 0.58, "density_g_per_cm3": 9.78, "volume_Å3_per_atom": 12.64, "magnetic_order": "none", "dimensions_of_bonding": 3, "is_polar": false, "nearest_neighbours_Å": {"Cu–Cu": 2.59, "Pd–Cu": 2.59, "Cu–Ag": 2.62}, "neighbours": {"Pd": "12 Cu (8 at 2.59 and 4 at 2.62 Å) [cuboctahedron]", "Cu1": "8 Cu at 2.59 Å and 4 Pd at 2.62 Å [cuboctahedron]", "Cu2": "4 Ag at 2.62 Å and 8 Cu at 2.64 Å [cuboctahedron]", "Cu3": "2 Pd at 2.59 Å, 8 Cu (2 at 2.59, 4 at 2.62 and 2 at 2.64 Å) and 2 Ag at 2.64 Å [cuboctahedron]", "Ag": "12 Cu (4 at 2.62 and 8 at 2.64 Å) [cuboctahedron]"}, "shortest_distances_of_other_pairs_Å": {"Pd–Ag": 3.69, "Pd–Pd": 3.7, "Ag–Ag": 3.7}, "lowest_mixture_of_other_formulas": [{"formula": "PdCu3", "space_group": "P4/mmm", "share_of_atoms": 0.5, "formation_energy_eV_per_atom": -0.102, "structure_is_from": "the Materials Project"}, {"formula": "Cu", "share_of_atoms": 0.375}, {"formula": "Ag", "share_of_atoms": 0.125}], "energy_above_that_mixture_meV_per_atom": 42}, "structure": {"cell": {"a": 3.705, "c": 7.371}, "sites": [["Pd", "1a", 0, 0, 0], ["Cu", "1c", 0.5, 0.5, 0], ["Cu", "1d", 0.5, 0.5, 0.5], ["Cu", "4i", 0, 0.5, 0.2454], ["Ag", "1b", 0, 0, 0.5]], "relaxed_in": "r²SCAN", "before_relaxation": {"source": "a calculated one from the Alexandria database", "space_group": "P4/mmm", "cell": {"a": 3.757, "c": 7.452}, "sites": [["Pd", "1a", 0, 0, 0], ["Cu", "1c", 0.5, 0.5, 0], ["Cu", "1d", 0.5, 0.5, 0.5], ["Cu", "4i", 0, 0.5, 0.2452], ["Ag", "1b", 0, 0, 0.5]]}}, "notes_on_the_results": {"notes": ["No lower state came from starting with parallel spins."]}, "run_times": {"relaxation_and_ground_state": ["The learned potential PET-MAD, first guess at the structure, which DFT may not use (8 atoms): 13 s on 4 vCPUs (AMD EPYC).", "r²SCAN single point, 5 runs (8 atoms): from 7 s (294 k-points, light settings) to 20 s (968 k-points) on 4 vCPUs (AMD EPYC), summing to 61 s.", "r²SCAN relaxation (8 atoms, 384 k-points, 6 steps): 21 s on 4 vCPUs (AMD EPYC).", "r²SCAN relaxation (8 atoms, 968 k-points, 5 steps): 12 s on 16 vCPUs (AMD EPYC).", "r²SCAN single point with band energies (8 atoms, 432 k-points, bands at 205 k-points): 27 s on 4 vCPUs (AMD EPYC).", "Together these used 11 vCPU-minutes."]}}